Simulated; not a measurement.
{"reaction": "[NbO(O₂)(OH)(H₂O)₃] + H₂O₂ ⇌ [Nb(O₂)₂(OH)(H₂O)₃] + H₂O", "what": "Exchange of hydroxide, oxide or water for H₂O₂, to give Nb(V) with 2 × peroxide, at a net charge of 0", "ligand": {"name": "peroxide", "as_a_neutral_molecule": "H₂O₂", "SMILES_without_its_movable_protons,_and_with_its_donors_numbered": "[O-:1][O-:2]"}, "about": "An equilibrium in water at 25 °C and infinite dilution, of the sort that decides what wet etches, cleans and polishes dissolve and keep in solution. A complex here has one central atom, and is given in its lowest form found, with whatever number of bound waters that has. Ions and ligands are crossed to fill series, so many of these species would really precipitate, polymerise or react further, or form too slowly to be seen, and none of that is considered.", "series": ["Exchange of hydroxide, oxide or water for H₂O₂, to give M(V) with 2 × peroxide, at a net charge of 0", "Exchange of hydroxide, oxide or water for L, with a charge of 0, to give Nb(V) with 2 × L, at a net charge of 0", "Exchange of hydroxide, oxide or water for H₂O₂, to give Nb(V) with n × peroxide, at a net charge of 0", "Exchange of hydroxide, oxide or water for H₂O₂, to give Nb(V) with 2 × peroxide, at a net charge of q"], "method": {"solvent": "There are two models of the water, both inside a continuum. The fuller one gives each solute 12 explicit outer waters, beyond any that are bound to its centre. The other has no outer waters. The continuum has no hydrogen bonds, and hydrates small or highly charged ions too weakly, so without outer waters a reaction that neutralises charge is often too favourable by many powers of ten.", "structures": "The learned potential OrbMol-v2, with a cheap continuum and corrections from DFT, searched the number of bound waters, the donors, the protons' places, the shape and the conformation. The lowest forms were then relaxed in B3LYP-D4 by PySCF, in C-PCM water with SMD's radii, with def2-SVP on H to F, def2-TZVP on heavier atoms (less the main groups' f functions), and diffuse functions on N, chalcogens and halogens. They were ranked by their free energy in ωB97M-V, the main method, less 8 kJ/mol for each bound water, which is our estimate of its gain from outer waters. The lowest was given outer waters, as were any close second and any likely form with one or two more bound waters, which may last only among outer ones. The lowest of those was then taken, by that method and the potential's vibrations, or by DFT's own where those were in doubt. It's used in every method. The model with no outer waters uses the form from which that cluster was begun, which needn't be its own lowest. Except under its clusters, a species is described below as it is with no outer waters.", "outer_waters": "The learned potential searched about 250 arrangements of the outer waters on that form, and B3LYP-D4 relaxed the whole of the likeliest cluster in which the solute keeps its protons and ligands. Its vibrations are from one-sided differences of DFT's forces, less the potential's estimate of their anharmonic error. A solute X has the chemical potential of X(H₂O)₁₂, less that of (H₂O)₁₂ at a twelfth of the liquid's concentration. One minimum so stands for the liquid's many arrangements. Bound waters may come off as it relaxes, which leaves more than 12 outer ones, and those further ones are subtracted at water's own chemical potential. The solute's conformation isn't searched again among the waters, so it may keep an inner hydrogen bond that they would really open. A free ligand, or an ion with only water's ligands, usually has the mean of two or three independent searches. Any CCSD(T) value with outer waters is ωB97M-V's, plus what CCSD(T) changes in the reaction without them, in which each proton is for this counted as H₃O⁺ less H₂O. There is none if a species has another form among the waters.", "free_energies": "All methods share the terms for nuclear motion: a rigid rotor with B3LYP-D4's unscaled harmonic vibrations, from differences of its forces, with Grimme's free-rotor entropy for modes under about 100 cm⁻¹. Small imaginary wavenumbers, which waters' nearly free turns often give, count as real. The terms include the spin's multiplicity and the symmetry number, which for a complex and its clusters is that of its donors on the nearest ideal polyhedron, halved if it's chiral and its ligand isn't. A linear complex has the whole molecule's, if that is larger. Other forms, conformers and orbital degeneracy aren't counted. Solutes are at 1 mol/L, and water is the pure liquid.", "stand_ins": "So it searched again, with a closed-shell element standing in for the centre, for the outer waters of [NbO(O₂)(OH)(H₂O)₃], and for the outer waters of [Nb(O₂)₂(OH)(H₂O)₃]. DFT relaxed both results with the real element, and the second was taken if it was clearly lower or a new form.", "energies": "Final energies are single points by PySCF, in the def2-TZVPD basis with density fitting, in SMD's continuum of water at 25 °C, with SMD18's radii for Br and I and at least 2 Å for each metal. Elements past Kr have def2's scalar-relativistic core potentials, and there is no other relativity, no spin–orbit coupling and no counterpoise correction. The second continuum is C-PCM, with 1.2 times the van der Waals radii (1.32 Å for H, and at least 2.4 Å for metals) and no surface tensions. The values in a vacuum are on the same structures. There most ions with two or more negative charges don't bind their last electrons, which only the basis holds in. CCSD(T) is a composite estimate of its basis limit in a vacuum, with ωB97M-V's solvation energy added: Hartree–Fock in quadruple zeta, MP2's correlation extrapolated from triple and quadruple zeta (both by PySCF), and Psi4's DLPNO-CCSD(T) less its local MP2 in triple zeta, with its normal cut-offs, but for a tight one on pairs and looser ones on triples. The bases are jun-cc-pV(n+d)Z for H, B to F and Al to Cl, cc-pwCVnZ for the d block, and aug-cc-pwCVnZ less its highest diffuse shell for the heavier p block, with core potentials from Cu on. The d block's outer cores and the heavier p block's d shells are correlated, and other cores are frozen. On 14 small reactions of ours, the local approximation was 0.014 eV (0.6% of their mean size) from canonical CCSD(T) on average, and at most 0.04 eV (3%), and bound every complex a little too weakly. The local approximation can err more for a metal's oxo ions than for other species. On seven such reactions it was within 0.04 eV of canonical CCSD(T) for four, and off by 1.0, 2.2 and 2.3 powers of ten for the rest, the last being for HMnO₄'s pKa with no outer waters, which it puts at −2.0 against the canonical −4.3 (about 50% off).", "water": "With outer waters, a water molecule's chemical potential is the step from (H₂O)₁₂ to (H₂O)₁₃, by the means of about 16 searches of each. Without them, it's that of one molecule in the continuum, at 55.34 mol/L.", "properties": "Charges, spins and Wiberg's bond orders are of ωB97M-V's orbitals in SMD, in intrinsic atomic orbitals that are built on the free atoms' Hartree–Fock orbitals. The frontier levels are that calculation's too, where the lowest empty one is often a diffuse state, and the dipole is about the centre of mass.", "tests": "Of 464 species that were searched again with twice the starts, 13 came out over 14 kJ/mol lower with outer waters, which is 2.5 powers of ten in a constant, and 13 as much higher. The largest fall was 25 kJ/mol. Of 925 searches of outer waters on ions that had several, 1 ended over 25 kJ/mol above their middle one, or the lower of two. Such a stray is left out, but wouldn't be noticed in a complex with a ligand, which nearly always has only one. In 189 reactions with no outer waters, ωB97M-V/def2-QZVPPD was 2.9 kJ/mol from the main method on average (4.2% of their free energies' mean size). In 189 reactions with no outer waters, ωB97M-V by Psi4 was 0.9 kJ/mol from the main method on average (1.3% of their free energies' mean size).", "runs": "The runs below include those on rival forms, whose warnings needn't apply to the forms that are used."}, "results": [{"model": "with 12 outer waters", "equation": "[NbO(O₂)(OH)(H₂O)₃] + H₂O₂ ⇌ [Nb(O₂)₂(OH)(H₂O)₃] + H₂O", "known_error": "We found too few measured constants of this sort to check it. As a rough guide, this is the check of our binding constants. Against 553 binding constants that were measured, or follow from measured constants, ωB97M-V's values with 12 outer waters were 2.5 powers of ten off on average (50% of their mean size), with a mean error of +1.8.", "scatter": "Independent searches of one solute's outer waters scatter by about 6 kJ/mol, which here is a standard deviation of about 1.5 in the value.", "log₁₀ K of exchange": {"ωB97M-V": 5.2, "PBE0-D3(BJ)": 4.8, "r²SCAN-D4": 6.3, "CCSD(T)": 4.8}, "agreement": "The 4 methods agree in sign, and span 1.5, or 29% of ωB97M-V's value. They share the structures and the model of the water, whose errors aren't in that spread."}, {"model": "with no outer waters", "equation": "[NbO(O₂)(OH)(H₂O)₃] + H₂O₂ ⇌ [Nb(O₂)₂(OH)(H₂O)₃] + H₂O", "known_error": "We found too few measured constants of this sort to check it. As a rough guide, this is the check of our binding constants. Against 553 binding constants that were measured, or follow from measured constants, ωB97M-V's values with no outer waters were 9.3 powers of ten off on average (185% of their mean size), with a mean error of +9.3.", "log₁₀ K of exchange": {"ωB97M-V": 3.1, "PBE0-D3(BJ)": 2.9, "r²SCAN-D4": 5.1, "LC-ωPBE-D3(BJ)": 2.4, "CCSD(T)": 2.7}, "agreement": "The 5 methods agree in sign, and span 2.7, or 87% of ωB97M-V's value. They share the structures and the model of the water, whose errors aren't in that spread.", "in_another_continuum": {"ωB97M-V in C-PCM": 3.5}}], "free_energy's_parts_kJ_per_mol": {"ωB97M-V energy in a vacuum": -40.5, "ωB97M-V SMD solvation": 7.6, "B3LYP-D4 nuclear motion, with spin and symmetry": 15.4, "total with no outer waters": -17.5, "ωB97M-V change to the model with outer waters": -11.9, "total with 12 outer waters": -29.4}, "species": [{"species": "[NbO(O₂)(OH)(H₂O)₃]", "spin": "singlet", "coordination_number": 7, "shape": "distorted pentagonal bipyramidal", "opposite_each_other": ["H₂O and H₂O", "H₂O and O"], "bonds_to_the_centre": [{"donor": "O of O₂", "B3LYP-D4_lengths_Å": [1.999, 2.005], "ωB97M-V_bond_orders": [0.69, 0.68]}, {"donor": "O", "B3LYP-D4_lengths_Å": [1.741], "ωB97M-V_bond_orders": [1.79]}, {"donor": "OH", "B3LYP-D4_lengths_Å": [2.003], "ωB97M-V_bond_orders": [0.69]}, {"donor": "H₂O", "B3LYP-D4_lengths_Å": [2.228, 2.23, 2.47], "ωB97M-V_bond_orders": [0.32, 0.32, 0.16]}], "ωB97M-V_charges_e": {"Nb": 1.73, "O₂": -1.02, "O": -0.72, "OH": -0.51, "H₂O, on average": 0.17}, "most_positive_proton": {"on": "O", "ωB97M-V_charge_e": 0.443, "B3LYP-D4_bond_length_Å": 0.972}, "ωB97M-V_levels_eV": {"highest filled": -9.162, "lowest empty": 0.63}, "ωB97M-V_dipole_D": 14.41, "ωB97M-V_SMD_solvation_energy_kJ_per_mol": -217.3, "CCSD_T1_diagnostic": 0.0212, "B3LYP-D4_zero_point_energy_kJ_per_mol": 248.7, "symmetry_number": 1, "searched": {"relaxations by the learned potential": 396, "constitutions ranked by DFT": 65, "forms that DFT began to relax": 9}, "other_forms": [{"form": "[Nb(O₂)(OH)₃(H₂O)₂]", "spin": "singlet", "shape": "pentagonal bipyramidal", "donors": {"O of O₂": 2, "H₂O": 2, "OH": 3}, "free_energy_above_it_with_no_outer_waters_kJ_per_mol": {"ωB97M-V": -9.9, "PBE0-D3(BJ)": -13.0, "r²SCAN-D4": -17.4, "LC-ωPBE-D3(BJ)": -10.5}}, {"form": "[Nb(O₂)(OH)₃(H₂O)]", "spin": "singlet", "shape": "trigonal prismatic", "donors": {"O of O₂": 2, "OH": 3, "H₂O": 1}, "free_energy_above_it_with_no_outer_waters_kJ_per_mol": {"ωB97M-V": -6.0, "PBE0-D3(BJ)": -14.9, "r²SCAN-D4": -12.3, "LC-ωPBE-D3(BJ)": -9.5}}], "forms_compared_with_outer_waters": {"about": "Each is from its own search, and as DFT left it. Their free energies are by ωB97M-V and the learned potential's vibrations, and are unsure by about 10 kJ/mol. ", "forms": [{"form": "[NbO(O₂)(OH)(H₂O)₃]", "spin": "singlet", "shape": "pentagonal bipyramidal", "donors": {"O of O₂": 2, "O": 1, "OH": 1, "H₂O": 3}, "free_energy_kJ_per_mol": 0}, {"form": "[Nb(O₂)(OH)₃(H₂O)₂]", "spin": "singlet", "shape": "pentagonal bipyramidal", "donors": {"O of O₂": 2, "H₂O": 2, "OH": 3}, "free_energy_kJ_per_mol": 8}]}, "its_clusters_with_outer_waters": [{"hydrogen_bonds_given_to_the_outer_waters": 6, "hydrogen_bonds_taken_from_them": 6, "ωB97M-V_charge_on_them_e": 0.12, "B3LYP-D4_bonds_to_the_centre_Å": {"O of O₂": [2.005, 2.03], "O": [1.761], "OH": [2.015], "H₂O": [2.156, 2.202, 2.386]}, "ωB97M-V_chemical_potential_less_that_with_no_outer_waters_kJ_per_mol": -23.6}]}, {"species": "H₂O₂", "spin": "singlet", "the_ligands'_movable_protons_are_on": {"O": 2}, "most_positive_proton": {"on": "O", "ωB97M-V_charge_e": 0.427, "B3LYP-D4_bond_length_Å": 0.975}, "ωB97M-V_most_negative_donor's_charge_e": -0.43, "ωB97M-V_levels_eV": {"highest filled": -11.226, "lowest empty": 1.436}, "ωB97M-V_dipole_D": 2.77, "ωB97M-V_SMD_solvation_energy_kJ_per_mol": -37.8, "CCSD_T1_diagnostic": 0.012, "B3LYP-D4_zero_point_energy_kJ_per_mol": 68.7, "symmetry_number": 2, "searched": {"relaxations by the learned potential": 88, "constitutions ranked by DFT": 1, "forms that DFT began to relax": 1}, "its_clusters_with_outer_waters": [{"hydrogen_bonds_given_to_the_outer_waters": 2, "hydrogen_bonds_taken_from_them": 3, "ωB97M-V_charge_on_them_e": 0.06, "ωB97M-V_chemical_potential_less_that_with_no_outer_waters_kJ_per_mol": 17.4}, {"hydrogen_bonds_given_to_the_outer_waters": 2, "hydrogen_bonds_taken_from_them": 3, "ωB97M-V_charge_on_them_e": 0.05, "ωB97M-V_chemical_potential_less_that_with_no_outer_waters_kJ_per_mol": 14.0}, {"hydrogen_bonds_given_to_the_outer_waters": 2, "hydrogen_bonds_taken_from_them": 3, "ωB97M-V_charge_on_them_e": 0.04, "ωB97M-V_chemical_potential_less_that_with_no_outer_waters_kJ_per_mol": 11.1}]}, {"species": "[Nb(O₂)₂(OH)(H₂O)₃]", "spin": "singlet", "coordination_number": 8, "shape": "distorted dodecahedral", "bonds_to_the_centre": [{"donor": "O of O₂", "B3LYP-D4_lengths_Å": [1.968, 1.975, 1.987, 2.004], "ωB97M-V_bond_orders": [0.76, 0.75, 0.72, 0.69]}, {"donor": "OH", "B3LYP-D4_lengths_Å": [1.972], "ωB97M-V_bond_orders": [0.79]}, {"donor": "H₂O", "B3LYP-D4_lengths_Å": [2.25, 2.252, 2.309], "ωB97M-V_bond_orders": [0.31, 0.31, 0.27]}], "ωB97M-V_charges_e": {"Nb": 1.79, "O₂, on average": -0.96, "H₂O, on average": 0.19, "OH": -0.45}, "most_positive_proton": {"on": "O", "ωB97M-V_charge_e": 0.444, "B3LYP-D4_bond_length_Å": 0.973}, "ωB97M-V_levels_eV": {"highest filled": -9.027, "lowest empty": 0.669}, "ωB97M-V_dipole_D": 14.76, "ωB97M-V_SMD_solvation_energy_kJ_per_mol": -216.7, "CCSD_T1_diagnostic": 0.0207, "B3LYP-D4_zero_point_energy_kJ_per_mol": 259.6, "symmetry_number": 0.5, "searched": {"relaxations by the learned potential": 528, "constitutions ranked by DFT": 92, "forms that DFT began to relax": 12}, "other_forms": [{"form": "[Nb(HO₂)(O₂)(OH)₂(H₂O)]", "spin": "singlet", "shape": "pentagonal bipyramidal", "donors": {"O of O₂": 2, "OH of HO₂": 1, "O of HO₂": 1, "OH": 2, "H₂O": 1}, "the_ligands'_movable_protons_are_on": {"O, bound to the centre": 1}, "free_energy_above_it_with_no_outer_waters_kJ_per_mol": {"ωB97M-V": 2.7, "PBE0-D3(BJ)": -6.3, "r²SCAN-D4": -0.6, "LC-ωPBE-D3(BJ)": -2.3}}, {"form": "[Nb(HO₂)(O₂)(OH)₂(H₂O)₂]", "spin": "singlet", "shape": "pentagonal bipyramidal", "donors": {"O of HO₂": 1, "O of O₂": 2, "OH": 2, "H₂O": 2}, "the_ligands'_movable_protons_are_on": {"O": 1}, "free_energy_above_it_with_no_outer_waters_kJ_per_mol": {"ωB97M-V": 19.7, "PBE0-D3(BJ)": 13.5, "r²SCAN-D4": 16.3, "LC-ωPBE-D3(BJ)": 16.8}}], "B3LYP-D4_harmonic_wavenumbers_cm⁻¹": "86 98 112 136 140 153 178 188 200 205 217 236 241 254 286 297 329 337 400 458 508 526 535 552 558 579 611 637 688 700 913 939 1557 1569 1590 3722 3724 3739 3796 3797 3800 3820", "B3LYP-D4_atoms_Å": "Nb 0.000 0.000 0.000; O 1.596 -0.481 -1.082; O 0.420 -0.304 -1.936; O -1.130 -1.604 0.145; O 0.015 -1.669 1.056; O 0.802 2.089 -0.567; O -0.920 1.170 1.293; O -1.845 0.673 -1.098; O 1.662 0.332 1.483; H 0.191 2.828 -0.408; H 1.132 2.194 -1.475; H -0.439 1.438 2.090; H -1.694 1.029 -1.990; H -2.342 1.352 -0.610; H 2.303 -0.397 1.548; H 2.185 1.128 1.283", "its_clusters_with_outer_waters": [{"hydrogen_bonds_given_to_the_outer_waters": 7, "hydrogen_bonds_taken_from_them": 4, "ωB97M-V_charge_on_them_e": 0.26, "B3LYP-D4_bonds_to_the_centre_Å": {"O of O₂": [1.973, 1.98, 2.009, 2.019], "OH": [2.007], "H₂O": [2.203, 2.203, 2.248]}, "ωB97M-V_chemical_potential_less_that_with_no_outer_waters_kJ_per_mol": -30.4}], "the_first_cluster's_B3LYP-D4_atoms_Å": "Nb 0.000 0.000 0.000; O 1.590 -0.037 -1.228; O 0.348 -0.174 -1.981; O -0.918 -1.752 0.075; O 0.386 -1.788 0.740; O 0.201 2.168 -0.334; O -0.997 0.695 1.597; O -1.996 0.439 -0.937; O 1.724 0.380 1.318; H -0.476 2.786 0.040; H 0.492 2.563 -1.195; H -0.561 1.284 2.254; H -2.012 1.037 -1.733; H -2.633 0.856 -0.312; H 1.581 0.161 2.283; H 2.105 1.299 1.290; O -1.383 4.573 -2.181; H -0.434 4.354 -2.323; H -1.549 5.393 -2.671; O 0.120 1.387 -4.209; H -0.808 1.658 -4.040; H 0.287 0.766 -3.460; O -3.273 1.891 1.032; H -2.495 1.429 1.451; H -4.048 1.690 1.576; O 1.293 -0.060 3.929; H 0.481 -0.615 3.911; H 0.934 0.851 4.013; O -1.589 4.034 0.500; H -1.685 4.343 -0.430; H -2.349 3.443 0.696; O -2.297 2.127 -3.029; H -3.211 2.133 -3.351; H -2.095 3.056 -2.758; O 0.003 2.374 3.624; H 0.277 3.194 3.147; H -0.720 2.640 4.210; O 0.669 4.467 2.000; H -0.153 4.440 1.455; H 0.763 5.380 2.311; O 1.085 3.398 -2.605; H 0.831 2.728 -3.288; H 1.988 3.134 -2.302; O 3.268 2.184 -1.452; H 2.696 1.382 -1.446; H 3.195 2.514 -0.531; O 2.788 2.864 1.248; H 3.503 3.007 1.887; H 2.077 3.505 1.490; O -1.212 -1.289 3.522; H -1.860 -0.982 4.174; H -1.263 -0.633 2.785"}], "run_times": ["a search by a learned potential (OrbMol-v2, with a cheap continuum), with single points by B3LYP-D4 in C-PCM water in PySCF, 4 runs (3 to 19 atoms): 18 to 296 s each on 8 vCPUs (AMD EPYC, Intel Xeon).", "relaxation of the likeliest forms by B3LYP-D4 in C-PCM water, in PySCF, 6 runs (12 to 16 atoms): 51 to 386 s each on 8 vCPUs (AMD EPYC).", "a search by a learned potential (OrbMol-v2, with a cheap continuum), with single points and forces by B3LYP-D4 in C-PCM water in PySCF, 4 runs (18 to 19 atoms): 336 to 553 s each on 8 vCPUs (AMD EPYC, Intel Xeon).", "relaxation of the likeliest forms by B3LYP-D4 in C-PCM water, in PySCF, 2 runs (3 to 4 atoms): 17 to 22 s each on 4 vCPUs (AMD EPYC).", "vibrations by B3LYP-D4 in C-PCM water, in PySCF, 3 runs (3 to 12 atoms): 5 to 323 s each on 4 vCPUs (AMD EPYC, Intel Xeon).", "def2-TZVPD single points in PySCF, in four functionals in SMD water, and in ωB97M-V also in C-PCM and a vacuum, 14 runs (3 to 16 atoms): 11 to 556 s each on 4 vCPUs (AMD EPYC, Intel Xeon).", "vibrations by B3LYP-D4 in C-PCM water, in PySCF, 5 runs (13 to 16 atoms): 168 to 247 s each on 16 vCPUs (AMD EPYC, Intel Xeon).", "a search of outer waters by a learned potential (OrbMol-v2, with a cheap continuum), 6 runs (40 to 52 atoms): 629 to 1,096 s each on 32 vCPUs (AMD EPYC).", "relaxation with outer waters by B3LYP-D4 in C-PCM water, in PySCF, 9 runs (40 to 52 atoms): 251 to 1,036 s each on 16 vCPUs (AMD EPYC).", "a search of outer waters by a learned potential (OrbMol-v2, with a cheap continuum), with a closed-shell stand-in for the centre, 3 runs (51 to 52 atoms): 892 to 1,607 s each on 32 vCPUs (AMD EPYC, Intel Xeon).", "def2-TZVPD single points in PySCF, in three functionals in SMD water, 3 runs (51 to 52 atoms): 1,012 to 1,651 s each on 16 vCPUs (AMD EPYC).", "vibrations with outer waters by B3LYP-D4 in C-PCM water, in PySCF, 7 runs (40 to 52 atoms): 796 to 4,100 s each on 32 vCPUs (AMD EPYC, Intel Xeon).", "def2-TZVPD single points in PySCF, in three functionals in SMD water, 3 runs (40 atoms): 822 to 1,223 s each on 8 vCPUs (AMD EPYC)."]}